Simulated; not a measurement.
{"formula": "Sc3HfCo4", "space_group": "Pmmm", "property": "relaxed structure and formation energy", "method": {"name": "r²SCAN", "program": "dft", "known_error": "On magnetic metals in our tests, it missed measured formation enthalpies by 0.08 eV per atom and volumes by 2% on average. Its competing phases and elements may have used any of our builds. Put on one zero, their energies agreed within 0.13 meV per atom in nine of ten, but about one magnetic run in fifty ended in another state."}, "notes": ["A learned potential took the relaxation's first steps, and DFT finished it. No distortion of lower symmetry was looked for, except any that an order of spins or orbitals brings, so the crystal may be unstable against one.", "The values with spin–orbit coupling rest on a further run, with no atom moved and the spins started along c. All the others leave it out.", "The hull is built from a list of measured and predicted phases of these elements, in the same method. Most of those were relaxed by a learned potential and then loosely by DFT, which in a few left the potential's cell as it was.", "In our tests the cohesive energies of 22 transition metals missed by 0.4 eV per atom on average, and a compound carries its elements' errors in proportion.", "The states at the Fermi level are averaged over about 0.1 eV.", "A label such as Sc1 counts that element's sites, in the structure's order.", "The formation energy is relative to hcp Sc (ferromagnetic in r²SCAN, unlike the real metal; the moments lower that metal by about 40 meV per Sc atom), hcp Hf and ferromagnetic fcc Co (lower in r²SCAN than its usual form).", "Our list of phases has no other structure of this formula, so none was compared.", "r²SCAN puts the magnetic metals Cr, Fe and Co too low in energy beside many of their compounds, so one that has been made can seem unstable, most of all where that element is among its competing phases. In our tests, the formation energies of CoSb, Co₂P, Zr₂Co, HfCo₂, FeGe, FeSi and Cr₃Si lay about 0.1 to 0.2 eV per atom above measured ones, but those of Pt's alloys with Cr or Fe (CrPt₃, FePt, FePt₃ and Fe₃Pt) lay about as far below.", "r²SCAN can give a metal moments that are too large, or that the real one lacks, and can choose the wrong order."], "structure": {"cell": {"a": 3.14, "b": 4.447, "c": 8.902}, "sites": [["Sc", "1a", 0, 0, 0], ["Sc", "2r", 0, 0.5, 0.2474], ["Hf", "1c", 0, 0, 0.5], ["Co", "1f", 0.5, 0.5, 0], ["Co", "1h", 0.5, 0.5, 0.5], ["Co", "2s", 0.5, 0, 0.2563]], "relaxed_in": "r²SCAN", "before_relaxation": {"source": "a calculated one from the Alexandria database", "space_group": "Pmmm", "cell": {"a": 3.136, "b": 4.426, "c": 8.861}, "sites": [["Sc", "1a", 0, 0, 0], ["Sc", "2r", 0, 0.5, 0.2466], ["Hf", "1c", 0, 0, 0.5], ["Co", "1f", 0.5, 0.5, 0], ["Co", "1h", 0.5, 0.5, 0.5], ["Co", "2s", 0.5, 0, 0.2569]]}}, "values": {"formation_energy_eV_per_atom": -0.344, "energy_above_hull_meV_per_atom": 0, "cohesive_energy_eV_per_atom": 5.01, "band_gap_eV": 0.0, "states_at_fermi_level_per_eV_per_atom": 0.36, "unenhanced_sommerfeld_coefficient_mJ_per_K2_per_mol_of_atoms": 0.84, "density_g_per_cm3": 7.33, "volume_Å3_per_atom": 15.54, "magnetic_order": "ferromagnetic", "kind_of_order_is_decided_in_this_method": true, "net_moment_μB_per_formula_unit": 1.52, "formation_energy_with_spin_orbit_eV_per_atom": -0.347, "band_gap_with_spin_orbit_eV": 0.0, "states_at_fermi_level_with_spin_orbit_per_eV_per_atom": 0.35, "dimensions_of_bonding": 3, "is_polar": false, "nearest_neighbours_Å": {"Hf–Co": 2.68, "Sc–Co": 2.7}, "neighbours": {"Sc1": "8 Co (4 at 2.72 and 4 at 2.77 Å) and 6 Sc (4 at 3.13 and 2 at 3.14 Å)", "Sc2": "8 Co (2 at 2.70, 4 at 2.72 and 2 at 2.74 Å), 4 Sc (2 at 3.13 and 2 at 3.14 Å) and 2 Hf at 3.16 Å", "Hf": "8 Co (4 at 2.68 and 4 at 2.72 Å), 2 Hf at 3.14 Å and 4 Sc at 3.16 Å", "Co1": "8 Sc (4 at 2.70 and 4 at 2.72 Å) and 6 Co (2 at 3.14 and 4 at 3.19 Å)", "Co2": "4 Hf at 2.72 Å, 4 Sc at 2.74 Å and 6 Co (4 at 3.11 and 2 at 3.14 Å)", "Co3": "2 Hf at 2.68 Å, 6 Sc (4 at 2.72 and 2 at 2.77 Å) and 6 Co (2 at 3.11, 2 at 3.14 and 2 at 3.19 Å)"}, "lowest_mixture_of_other_formulas": [{"formula": "Sc5HfCo6", "space_group": "Cmmm", "share_of_atoms": 0.5, "formation_energy_eV_per_atom": -0.327, "structure_is_from": "Alexandria"}, {"formula": "Sc2HfCo3", "space_group": "P4/mmm", "share_of_atoms": 0.5, "formation_energy_eV_per_atom": -0.359, "structure_is_from": "OQMD"}], "energy_above_that_mixture_meV_per_atom": -1}, "notes_on_the_results": {"notes": ["The relaxed crystal is itself among the listed phases, one from Alexandria."]}, "run_times": {"relaxation_and_ground_state": ["The learned potential PET-OMat, first guess at the structure, which DFT may not use (8 atoms): 7 s on 4 vCPUs (AMD EPYC).", "r²SCAN single point, 2 runs (8 atoms, spin-polarised): 27 s (72 k-points) and 47 s (252 k-points, light settings) on 4 vCPUs (AMD EPYC).", "r²SCAN single point (16 atoms, 144 k-points, spin-polarised, light settings): 23 s on 16 vCPUs (AMD EPYC).", "r²SCAN relaxation, 6 runs (spin-polarised): from 18 s (8 atoms, 288 k-points, 6 steps) to 72 s (32 atoms, 72 k-points, 5 steps) on 16 vCPUs (AMD EPYC), summing to 4.3 min.", "r²SCAN single point, 9 runs (8 atoms, light settings): from 10 s (252 k-points) to 35 s (252 k-points, spin-polarised) on 4 vCPUs (AMD EPYC), summing to 3.5 min.", "r²SCAN single point, 21 runs (spin-polarised): from 11 s (16 atoms, 126 k-points, light settings) to 97 s (32 atoms, 200 k-points) on 16 vCPUs (AMD EPYC), summing to 8.7 min.", "r²SCAN single point with band energies (8 atoms, 800 k-points, bands at 308 k-points, spin-polarised): 20 s on 16 vCPUs (AMD EPYC).", "r²SCAN single point with density of states (8 atoms, 180 k-points, 1,440-point k-mesh for the density of states, spin-polarised): 15 s on 16 vCPUs (AMD EPYC).", "r²SCAN+SOC single point with density of states (8 atoms, 180 k-points, 1,440-point k-mesh for the density of states): 45 s on 16 vCPUs (AMD EPYC).", "Together these used 4.2 vCPU-hours."]}}